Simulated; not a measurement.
{"formula": "BaLa2H8", "space_group": "Immm", "property": "effective masses", "method": {"name": "r²SCAN without spin–orbit coupling or phonons, as the bare bands' conductivity masses, averaged over each edge's carriers at 300 K", "program": "The DFT code and BoltzTraP2 26.3.1", "known_error": "In our tests against HSE06 with spin–orbit coupling, r²SCAN's mean masses were 8% off for the electrons of 12 semiconductors and 13% off for the holes of nine, which were mostly too light."}, "notes": ["A carrier's mass is the harmonic mean over directions.", "The distance to the next band is the least at one k-point, among the states within 0.1 eV of the edge.", "Coordinates of k are in the reciprocal axes of the conventional cell.", "The remaining notes are on the crystal's structure and ground state.", "The gap in r²SCAN is typically 20 to 30% too narrow, by our tests."], "structure": {"cell": {"a": 4.014, "b": 5.908, "c": 12.131}, "sites": [["Ba", "2a", 0, 0, 0], ["La", "4i", 0, 0, 0.3192], ["H", "4h", 0, 0.1957, 0.5], ["H", "4j", 0.5, 0, 0.1769], ["H", "8l", 0, 0.2806, 0.1647]], "relaxed_in": "r²SCAN", "starting_structure": "a calculated one from the Alexandria database"}, "values": {"electron_mass_mₑ": 1.4, "electron_masses_by_direction_mₑ": {"along a": 0.8, "along b": 1.8, "along c": 2.5}, "electron_density_of_states_mass_mₑ": 3.4, "effective_density_of_conduction_states_at_300_K_per_cm3": 1.6e+20, "conduction_bottom_at": "zone-boundary point k = (0.5, 0, 0.5)", "distance_to_the_next_conduction_band_eV": 1.06, "hole_mass_mₑ": 0.61, "hole_masses_by_direction_mₑ": {"along a": 0.34, "along c": 0.86, "along b": 1.2}, "hole_density_of_states_mass_mₑ": 1.1, "effective_density_of_valence_states_at_300_K_per_cm3": 2.7e+19, "valence_top_at": "near k = (0, 0.17, 1)", "distance_to_the_next_valence_band_eV": 0.94}, "ground_state": {"method": "r²SCAN", "program": "dft", "energy_above_hull_meV_per_atom": 7, "magnetic_order": "none"}, "run_times": {"this_property": ["r²SCAN single point with band energies, 3 runs (11 atoms, 64 k-points): from 5 s (bands at 1 k-point) to 7 s (bands at 51 k-points) on 4 vCPUs, summing to 18 s.", "r²SCAN single point with band energies, 4 runs (11 atoms, 64 k-points): from 6 s (bands at 292 k-points) to 16 s (bands at 262 k-points) on 16 vCPUs, summing to 37 s.", "BoltzTraP2, band interpolation and Boltzmann transport (11 atoms, 2 bands, 631 irreducible k-points): 35 s on 4 vCPUs (AMD EPYC).", "Together these used 13 vCPU-minutes."]}}